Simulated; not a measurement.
{"material": "RhSi on GaP(110)", "family": "semiconductors under one contact", "design": {"semiconductor": "GaP", "face": "(110)", "contact": "RhSi"}, "name": "RhSi on GaP(110)", "semiconductor": "GaP", "semiconductor_face": "(110)", "contact": "RhSi", "contact_structure": "FeSi type", "contact_space_group": "P2_13", "spin": "none, so any magnetic order is left out", "terminating_element": null, "segregated_element": null, "method": "Periodic cells of alternating semiconductor and contact, each with two interfaces and its own orientation of the contact, which takes the strain. The learned potential PET-MAD chose each cell's endings and arrangement. Our DFT code then relaxed all but the semiconductor's middle in r²SCAN (PAW, 480 eV). A barrier joins r²SCAN's Fermi level to the bulk's HSE06 band edges through the electrostatic potential in that middle, with spin–orbit coupling in the valence edge. It and the interface energy are means of the cell's two interfaces. The interface energy is against the bulk semiconductor and the strained contact, whose strain energy is the learned potential's, at the chemical potentials given, which are in the middle of any range that is left free, and against the pure element for any added atoms. That with no reservoir has each cell at the potentials that favour it least, of those that the two crystals allow. A relaxation has settled once its forces are under 0.12 eV/Å and the next step promises under 0.03 eV, or once they are under 0.35 eV/Å and two steps have gained under 0.03 eV.", "check_against_measurements": {"summary": "The calculated electron barriers were compared with 84 published values, for cleanly laid metals and a few silicides on 16 semiconductors, and their difference between two semiconductors under one contact was 0.42 eV off (root mean square), or 0.38 eV without two partly finished cases. Diamond, SiC, GaN and ZnO were then set aside, as their barriers had been 0.6 to 1.2 eV off in separate checks of changing the contact, and on the other eleven it was 0.30 eV off, against 0.58 eV for predicting none, with barriers that were 0.16 eV too low on average, and nearly 0.4 eV on ZnS, ZnTe and CdTe. The difference between two contacts on one III–V crystal was worse than predicting none, and so was that between two nitrides or other such compounds on Si or Ge. On Ge, counting a later comparison, six of the seven contacts that were calculated under 0.35 eV measure 0.49 to 0.60. The ordered alloys, InAs, GaSb, AlSb, AlP, BP, BAs, BeTe, CdSe, the polar faces of CdS, compound contacts on any of these but Si and Ge, hole barriers, interface energies and the effect of changing the face are unchecked.", "properties": {"electron barrier": {"bar": "missed, with an error in a change of 0.42 eV, against a bar of 0.40 and 1.50 for predicting no change, once two partly finished cases are counted", "least_change_taken_as_resolved": "0.45 eV"}}, "failed": {"a barrier's change between two contacts on one III–V crystal": "an error in a change of 0.22 eV, against a bar of 0.40 and 0.17 for predicting no change", "a barrier's change between two nitrides or other such compounds on Si or Ge": "an error in a change of 0.36 eV, against a bar of 0.40 and 0.26 for predicting no change"}}, "notes": ["every interface is clean and at 0 K; the search lets the outer 3 to 4 Å of each crystal mix, which for a reactive metal can take up most or all of the contact, as that may be only 11 Å thick", "the search is short and can miss the lowest arrangement, and the barriers have no image lowering or band bending", "the k-mesh is shifted to leave out the zone's centre, so states at a band's very edge aren't sampled; a negative barrier means that the Fermi level lies in the band, and its size is rough", "VASP supplied the band edges' small steps from the k-mesh to the true extrema, and the spin–orbit shift"], "electron_barrier_eV": 1.25, "hole_barrier_eV": 0.99, "hse06_band_gap_eV": 2.23, "interface_energy_J_per_m2": 1.16, "interface_energy_with_no_reservoir_J_per_m2": 1.72, "values_are": "means over the cells", "cells_without_a_result": 0, "barrier_standard_error_eV": 0.1, "barrier_standard_error_is": "from the 0.14 eV by which such a contact's cells usually scatter", "chemical_potentials_against_the_elements_eV": {"Ga": -0.53, "P": -0.53, "Rh": -0.81, "Si": -0.81}, "cells": [{"contact_face": "(110)", "contact_strains_percent": [0.8, 0.8], "area_angstrom2": 63.0, "formula": "Ga39P39Rh32Si26", "electron_barrier_eV": 1.24, "hole_barrier_eV": 1.0, "interface_energy_J_per_m2": 1.15, "rough_electron_barriers_at_the_semiconductors_upper_and_lower_faces_from_the_field_in_its_middle_eV": [1.17, 1.3], "k_mesh": [4, 4, 1], "largest_force_eV_per_angstrom": 0.067, "relaxation_settled": true, "thickest_mixed_layer_angstrom": 0.0, "contact_atoms": 58, "contact_atoms_over_3.6_angstrom_from_the_semiconductors": 32, "structure_from_the_learned_potential": {"lattice_angstrom": [[3.854, 5.45, 0.0], [-7.707, 5.45, 0.0], [0.422, 0.557, 37.175]], "species": ["Si", "Si", "Si", "Si", "Rh", "Si", "Rh", "Si", "Rh", "Rh", "Rh", "Rh", "Rh", "Rh", "Ga", "P", "Ga", "P", "Ga", "P", "P", "Ga", "P", "Ga", "P", "Ga", "Ga", "Ga", "P", "Ga", "P", "P", "Ga", "P", "Ga", "P", "Ga", "P", "Ga", "P", "Ga", "P", "Ga", "P", "Ga", "P", "Ga", "P", "Ga", "P", "Ga", "P", "Ga", "P", "Ga", "P", "Ga", "P", "Ga", "P", "Ga", "P", "Ga", "P", "Ga", "P", "Ga", "P", "Ga", "P", "Ga", "P", "Ga", "P", "P", "P", "Ga", "P", "Ga", "Ga", "Ga", "P", "Ga", "P", "Ga", "P", "P", "Ga", "P", "Ga", "P", "Ga", "Rh", "Rh", "Si", "Si", "Rh", "Rh", "Rh", "Rh", "Si", "Si", "Rh", "Rh", "Si", "Si", "Si", "Si", "Rh", "Rh", "Si", "Si", "Rh", "Rh", "Rh", "Rh", "Si", "Si", "Rh", "Rh", "Si", "Si", "Si", "Si", "Rh", "Rh", "Si", "Si", "Rh", "Rh", "Rh", "Rh", "Si", "Si", "Rh", "Rh"], "cartesian_positions_angstrom": [[-1.048, 6.991, -15.207], [2.794, 4.256, -15.181], [0.022, 4.273, -14.818], [-3.88, 6.997, -14.815], [-6.165, 7.663, -14.34], [-2.332, 2.474, -14.29], [-2.291, 4.96, -14.301], [-6.154, 5.212, -14.019], [-4.551, 3.481, -13.508], [3.098, 6.138, -13.469], [-3.739, 8.903, -13.293], [0.154, 6.19, -13.275], [-0.63, 3.462, -12.682], [-4.297, 6.182, -12.666], [-1.977, 7.28, -12.148], [-2.999, 4.343, -12.015], [1.278, 2.073, -11.916], [2.959, 4.625, -11.635], [-2.207, 1.895, -11.61], [0.732, 4.759, -11.459], [-5.79, 6.684, -9.804], [-3.692, 5.433, -9.807], [-1.835, 6.85, -9.717], [-3.939, 10.889, -9.558], [1.945, 6.906, -9.351], [0.064, 5.547, -9.354], [-5.783, 8.087, -7.782], [-1.901, 8.178, -7.763], [-3.881, 4.162, -7.777], [-1.944, 2.88, -7.563], [-3.87, 9.464, -7.716], [0.048, 4.061, -7.599], [-3.851, 5.468, -5.793], [-1.912, 6.824, -5.81], [-7.717, 5.422, -5.793], [-5.791, 6.791, -5.804], [0.026, 5.478, -5.731], [-1.914, 1.379, -5.754], [-1.927, 8.175, -3.854], [-3.854, 4.088, -3.854], [-5.781, 8.175, -3.854], [-3.854, 9.538, -3.854], [-1.927, 2.725, -3.854], [0.0, 4.088, -3.854], [-3.854, 5.45, -1.927], [-1.927, 6.812, -1.927], [-7.708, 5.45, -1.927], [-5.781, 6.812, -1.927], [0.0, 5.45, -1.927], [-1.927, 1.362, -1.927], [-1.927, 8.175, 0.0], [-3.854, 4.088, 0.0], [-5.781, 8.175, 0.0], [-3.854, 9.538, 0.0], [-1.927, 2.725, 0.0], [0.0, 4.088, 0.0], [-3.854, 5.45, 1.927], [-1.927, 6.812, 1.927], [-7.708, 5.45, 1.927], [-5.781, 6.812, 1.927], [0.0, 5.45, 1.927], [-1.927, 1.362, 1.927], [-1.927, 8.175, 3.854], [-3.854, 4.088, 3.854], [-5.781, 8.175, 3.854], [-3.854, 9.538, 3.854], [-1.927, 2.725, 3.854], [0.0, 4.088, 3.854], [-3.854, 5.415, 5.819], [-1.933, 6.79, 5.763], [-7.709, 5.483, 5.733], [-5.768, 6.804, 5.765], [-0.008, 5.451, 5.776], [-1.943, 1.378, 5.82], [-3.826, 9.516, 7.592], [-0.031, 4.076, 7.699], [-5.793, 8.258, 7.606], [-3.877, 4.069, 7.813], [-1.921, 8.148, 7.669], [-1.946, 2.689, 7.809], [-3.76, 10.94, 9.406], [-1.925, 6.678, 9.536], [0.05, 5.384, 9.645], [-5.798, 6.981, 9.537], [-3.964, 5.518, 9.711], [1.98, 6.737, 9.748], [-2.933, 9.844, 11.358], [-1.797, 7.67, 11.586], [-0.048, 4.14, 11.713], [1.288, 2.112, 11.748], [-4.626, 4.838, 11.926], [-1.614, 2.003, 12.094], [0.074, 8.342, 13.053], [-7.67, 5.683, 13.086], [-3.79, 8.632, 13.218], [0.03, 5.943, 13.224], [1.584, 4.024, 13.692], [-5.06, 6.626, 13.593], [-2.258, 6.836, 13.864], [-1.273, 4.073, 13.895], [-3.508, 4.872, 14.503], [0.344, 2.122, 14.523], [1.847, 6.746, 14.708], [-2.016, 9.53, 14.786], [-4.436, 10.3, 15.278], [-0.538, 7.669, 15.317], [0.38, 4.821, 15.672], [-3.44, 7.533, 15.763], [-5.727, 8.129, 16.193], [-1.909, 5.458, 16.33], [-5.76, 5.779, 16.382], [-1.857, 3.076, 16.292], [-4.295, 3.991, 17.138], [-0.402, 1.287, 17.102], [-3.358, 9.455, 17.279], [0.556, 6.735, 17.247], [-1.628, 7.502, 18.009], [2.228, 4.833, 18.019], [-3.928, 6.728, 17.965], [-0.004, 4.008, 17.916], [-6.341, 7.538, 18.548], [-2.532, 4.807, 18.58], [-5.426, 4.778, 19.087], [-1.564, 2.07, 19.038], [-3.825, 10.928, 19.694], [0.02, 8.203, 19.677], [-3.83, 8.515, 19.672], [0.026, 5.782, 19.636], [-2.34, 6.708, 20.344], [1.506, 3.98, 20.333], [-5.213, 6.712, 20.504], [-1.369, 3.983, 20.486], [-3.563, 4.808, 21.298], [0.317, 2.036, 21.286], [-1.991, 9.435, 21.359], [1.86, 6.711, 21.284]]}, "structure_relaxed_in_r2scan": {"lattice_angstrom": [[3.854, 5.45, 0.0], [-7.707, 5.45, 0.0], [0.453, 0.601, 37.18]], "species": ["Si", "Si", "Si", "Si", "Rh", "Si", "Rh", "Si", "Rh", "Rh", "Rh", "Rh", "Rh", "Rh", "Ga", "P", "Ga", "P", "Ga", "P", "P", "Ga", "P", "Ga", "P", "Ga", "Ga", "Ga", "P", "Ga", "P", "P", "Ga", "P", "Ga", "P", "Ga", "P", "Ga", "P", "Ga", "P", "Ga", "P", "Ga", "P", "Ga", "P", "Ga", "P", "Ga", "P", "Ga", "P", "Ga", "P", "Ga", "P", "Ga", "P", "Ga", "P", "Ga", "P", "Ga", "P", "Ga", "P", "Ga", "P", "Ga", "P", "Ga", "P", "P", "P", "Ga", "P", "Ga", "Ga", "Ga", "P", "Ga", "P", "Ga", "P", "P", "Ga", "P", "Ga", "P", "Ga", "Rh", "Rh", "Si", "Si", "Rh", "Rh", "Rh", "Rh", "Si", "Si", "Rh", "Rh", "Si", "Si", "Si", "Si", "Rh", "Rh", "Si", "Si", "Rh", "Rh", "Rh", "Rh", "Si", "Si", "Rh", "Rh", "Si", "Si", "Si", "Si", "Rh", "Rh", "Si", "Si", "Rh", "Rh", "Rh", "Rh", "Si", "Si", "Rh", "Rh"], "cartesian_positions_angstrom": [[-1.038, 6.953, -15.25], [2.814, 4.234, -15.225], [0.026, 4.272, -14.848], [-3.872, 6.975, -14.887], [-6.161, 7.674, -14.352], [-2.305, 2.454, -14.307], [-2.305, 4.923, -14.338], [-6.173, 5.216, -14.096], [-4.561, 3.489, -13.565], [3.095, 6.081, -13.533], [-3.757, 8.887, -13.296], [0.143, 6.225, -13.28], [-0.595, 3.431, -12.713], [-4.318, 6.155, -12.783], [-1.966, 7.304, -12.145], [-3.021, 4.356, -12.058], [1.44, 2.178, -11.909], [2.98, 4.656, -11.655], [-2.229, 1.945, -11.62], [0.735, 4.753, -11.487], [-5.8, 6.69, -9.77], [-3.729, 5.416, -9.822], [-1.871, 6.848, -9.721], [-3.94, 10.884, -9.56], [1.934, 6.895, -9.366], [0.042, 5.537, -9.386], [-5.787, 8.088, -7.781], [-1.906, 8.172, -7.763], [-3.88, 4.153, -7.775], [-1.95, 2.866, -7.577], [-3.871, 9.467, -7.707], [0.039, 4.066, -7.612], [-3.861, 5.464, -5.802], [-1.917, 6.823, -5.807], [-7.716, 5.425, -5.796], [-5.794, 6.8, -5.799], [0.02, 5.474, -5.741], [-1.917, 1.378, -5.756], [-1.927, 8.175, -3.854], [-3.854, 4.088, -3.854], [-5.781, 8.175, -3.854], [-3.854, 9.538, -3.854], [-1.927, 2.725, -3.854], [0.0, 4.088, -3.854], [-3.854, 5.45, -1.927], [-1.927, 6.812, -1.927], [-7.708, 5.45, -1.927], [-5.781, 6.812, -1.927], [0.0, 5.45, -1.927], [-1.927, 1.362, -1.927], [-1.927, 8.175, 0.0], [-3.854, 4.088, 0.0], [-5.781, 8.175, 0.0], [-3.854, 9.538, 0.0], [-1.927, 2.725, 0.0], [0.0, 4.088, 0.0], [-3.854, 5.45, 1.927], [-1.927, 6.812, 1.927], [-7.708, 5.45, 1.927], [-5.781, 6.812, 1.927], [0.0, 5.45, 1.927], [-1.927, 1.362, 1.927], [-1.927, 8.175, 3.854], [-3.854, 4.088, 3.854], [-5.781, 8.175, 3.854], [-3.854, 9.538, 3.854], [-1.927, 2.725, 3.854], [0.0, 4.088, 3.854], [-3.862, 5.413, 5.823], [-1.942, 6.796, 5.769], [-7.713, 5.481, 5.736], [-5.773, 6.81, 5.767], [-0.016, 5.454, 5.78], [-1.945, 1.38, 5.813], [-3.836, 9.518, 7.596], [-0.044, 4.087, 7.702], [-5.809, 8.264, 7.613], [-3.885, 4.066, 7.805], [-1.932, 8.14, 7.69], [-1.952, 2.685, 7.81], [-3.774, 10.949, 9.412], [-1.935, 6.673, 9.558], [0.054, 5.391, 9.66], [-5.803, 6.989, 9.538], [-3.985, 5.507, 9.71], [1.974, 6.758, 9.755], [-2.936, 9.856, 11.351], [-1.818, 7.674, 11.607], [-0.039, 4.146, 11.744], [1.275, 2.113, 11.758], [-4.623, 4.825, 11.934], [-1.627, 2.007, 12.138], [0.033, 8.326, 13.085], [-7.656, 5.689, 13.1], [-3.81, 8.615, 13.209], [0.001, 5.935, 13.229], [1.575, 3.995, 13.663], [-5.051, 6.562, 13.565], [-2.276, 6.823, 13.877], [-1.234, 4.028, 13.996], [-3.486, 4.836, 14.536], [0.341, 2.094, 14.58], [1.796, 6.706, 14.732], [-2.035, 9.513, 14.794], [-4.413, 10.298, 15.303], [-0.524, 7.616, 15.348], [0.451, 4.833, 15.699], [-3.384, 7.58, 15.801], [-5.674, 8.208, 16.183], [-1.824, 5.568, 16.346], [-5.732, 5.802, 16.37], [-1.838, 3.098, 16.306], [-4.179, 3.986, 17.034], [-0.327, 1.27, 17.045], [-3.25, 9.445, 17.367], [0.652, 6.721, 17.351], [-1.592, 7.546, 17.982], [2.266, 4.844, 18.004], [-3.982, 6.711, 17.965], [-0.03, 3.977, 17.917], [-6.303, 7.54, 18.549], [-2.472, 4.825, 18.567], [-5.367, 4.804, 19.061], [-1.507, 2.097, 19.04], [-3.774, 11.035, 19.692], [0.053, 8.343, 19.672], [-3.79, 8.541, 19.661], [0.075, 5.824, 19.625], [-2.249, 6.706, 20.264], [1.593, 3.981, 20.275], [-5.13, 6.701, 20.567], [-1.281, 3.996, 20.534], [-3.538, 4.847, 21.257], [0.34, 2.085, 21.273], [-2.02, 9.428, 21.355], [1.828, 6.71, 21.29]]}}, {"contact_face": "(110)", "contact_strains_percent": [0.8, 0.8], "area_angstrom2": 63.0, "formula": "Ga39P39Rh38Si33", "electron_barrier_eV": 1.26, "hole_barrier_eV": 0.98, "interface_energy_J_per_m2": 1.17, "k_mesh": [4, 4, 1], "largest_force_eV_per_angstrom": 0.036, "relaxation_settled": true, "thickest_mixed_layer_angstrom": 0.0, "contact_atoms": 71, "contact_atoms_over_3.6_angstrom_from_the_semiconductors": 46, "structure_from_the_learned_potential": {"lattice_angstrom": [[3.854, 5.45, 0.0], [-7.707, 5.45, 0.0], [3.915, 0.139, 39.783]], "species": ["Si", "Si", "Si", "Si", "Rh", "Rh", "Si", "Si", "Rh", "Rh", "Rh", "Rh", "Rh", "Rh", "Si", "Ga", "Ga", "Ga", "P", "P", "P", "P", "P", "P", "Ga", "Ga", "Ga", "Ga", "Ga", "Ga", "P", "P", "P", "Ga", "P", "Ga", "P", "Ga", "P", "Ga", "P", "Ga", "P", "Ga", "P", "Ga", "P", "Ga", "P", "Ga", "P", "Ga", "P", "Ga", "P", "Ga", "P", "Ga", "P", "Ga", "P", "Ga", "P", "Ga", "P", "Ga", "P", "Ga", "P", "Ga", "P", "Ga", "P", "Ga", "P", "P", "P", "P", "Ga", "Ga", "Ga", "Ga", "Ga", "Ga", "P", "P", "P", "P", "P", "Ga", "P", "Ga", "Ga", "Rh", "Rh", "Rh", "Rh", "Rh", "Rh", "Si", "Si", "Si", "Si", "Si", "Si", "Si", "Si", "Rh", "Rh", "Rh", "Rh", "Rh", "Rh", "Si", "Si", "Rh", "Rh", "Si", "Si", "Si", "Si", "Si", "Si", "Rh", "Rh", "Rh", "Rh", "Rh", "Rh", "Si", "Si", "Rh", "Rh", "Si", "Si", "Si", "Si", "Si", "Si", "Rh", "Rh", "Rh", "Rh", "Rh", "Rh", "Si", "Si", "Rh", "Rh"], "cartesian_positions_angstrom": [[-3.268, 4.944, -15.455], [0.566, 2.241, -15.311], [-0.371, 4.944, -15.085], [-4.341, 7.664, -15.038], [-1.996, 6.977, -14.52], [1.869, 4.228, -14.513], [1.964, 6.684, -14.351], [-2.083, 9.448, -14.332], [-3.406, 3.046, -13.694], [-7.483, 5.77, -13.572], [-4.454, 5.687, -13.565], [-0.45, 3.131, -13.239], [-0.03, 5.866, -12.924], [-3.732, 8.421, -12.907], [-2.207, 4.962, -12.883], [-5.965, 7.318, -12.183], [-1.569, 7.702, -11.902], [-2.045, 1.906, -11.775], [-4.582, 10.066, -11.71], [-4.043, 4.386, -11.634], [0.872, 4.34, -11.554], [-5.81, 6.803, -9.762], [-1.832, 6.792, -9.673], [1.954, 6.882, -9.492], [-3.825, 5.534, -9.57], [-3.874, 10.905, -9.574], [0.104, 5.435, -9.528], [-5.794, 8.125, -7.772], [-1.9, 8.166, -7.749], [-1.933, 2.824, -7.63], [-3.858, 9.48, -7.72], [-3.868, 4.128, -7.689], [0.031, 4.074, -7.644], [-3.853, 5.474, -5.76], [-1.916, 6.824, -5.794], [-7.705, 5.429, -5.796], [-5.789, 6.806, -5.798], [0.012, 5.467, -5.756], [-1.916, 1.365, -5.776], [-1.927, 8.175, -3.854], [-3.854, 4.088, -3.854], [-5.781, 8.175, -3.854], [-3.854, 9.538, -3.854], [-1.927, 2.725, -3.854], [0.0, 4.088, -3.854], [-3.854, 5.45, -1.927], [-1.927, 6.812, -1.927], [-7.708, 5.45, -1.927], [-5.781, 6.812, -1.927], [0.0, 5.45, -1.927], [-1.927, 1.362, -1.927], [-1.927, 8.175, 0.0], [-3.854, 4.088, 0.0], [-5.781, 8.175, 0.0], [-3.854, 9.538, 0.0], [-1.927, 2.725, 0.0], [0.0, 4.088, 0.0], [-3.854, 5.45, 1.927], [-1.927, 6.812, 1.927], [-7.708, 5.45, 1.927], [-5.781, 6.812, 1.927], [0.0, 5.45, 1.927], [-1.927, 1.362, 1.927], [-1.927, 8.175, 3.854], [-3.854, 4.088, 3.854], [-5.781, 8.175, 3.854], [-3.854, 9.538, 3.854], [-1.927, 2.725, 3.854], [0.0, 4.088, 3.854], [-3.837, 5.47, 5.758], [-1.914, 6.825, 5.772], [-7.725, 5.466, 5.765], [-5.785, 6.809, 5.796], [-0.012, 5.431, 5.779], [-1.95, 1.354, 5.811], [-3.805, 4.104, 7.669], [-3.885, 9.538, 7.671], [-0.032, 4.034, 7.691], [-1.917, 8.268, 7.637], [-5.783, 8.167, 7.741], [-1.948, 2.67, 7.791], [-3.8, 5.527, 9.534], [-0.122, 5.456, 9.532], [-3.89, 10.861, 9.589], [-1.912, 6.995, 9.572], [-5.794, 6.738, 9.641], [1.862, 6.706, 9.779], [-0.859, 4.356, 11.475], [-3.106, 4.351, 11.529], [-1.631, 8.332, 11.527], [-3.388, 9.939, 11.68], [-5.735, 6.952, 12.025], [1.72, 7.175, 12.142], [0.281, 3.098, 13.025], [-3.484, 5.894, 13.138], [-0.489, 5.902, 13.203], [-4.36, 8.611, 13.279], [-3.849, 3.174, 13.576], [-7.573, 5.81, 13.657], [1.673, 4.925, 13.8], [-2.187, 7.674, 13.967], [-5.283, 5.115, 14.373], [-1.315, 2.405, 14.524], [-2.204, 5.067, 14.875], [-6.131, 7.812, 14.915], [-0.008, 6.838, 15.438], [-3.875, 9.559, 15.483], [0.001, 4.334, 15.588], [-3.905, 7.104, 15.613], [2.318, 5.956, 16.077], [-1.523, 8.662, 16.125], [-6.403, 5.934, 16.433], [-2.543, 3.223, 16.416], [-0.274, 2.375, 17.136], [-4.139, 5.119, 17.111], [-5.645, 8.674, 17.202], [-1.779, 5.934, 17.168], [-3.23, 7.836, 17.792], [0.613, 5.117, 17.778], [-4.242, 10.549, 18.158], [-0.386, 7.82, 18.162], [-5.807, 6.833, 18.81], [-1.953, 4.11, 18.797], [-1.942, 9.785, 18.76], [1.908, 7.054, 18.744], [0.362, 3.219, 19.502], [-3.478, 5.944, 19.48], [-4.441, 8.659, 19.771], [-0.584, 5.934, 19.78], [1.651, 5.108, 20.438], [-2.204, 7.833, 20.437], [-7.565, 5.933, 20.394], [-3.7, 3.211, 20.389], [-5.185, 5.102, 21.029], [-1.345, 2.367, 21.03], [-6.147, 7.849, 21.5], [-2.31, 5.117, 21.491], [-3.855, 9.552, 22.075], [-0.035, 6.835, 22.088], [-3.876, 7.078, 22.099], [-0.013, 4.346, 22.132], [2.319, 5.926, 22.716], [-1.547, 8.668, 22.7], [-6.366, 5.967, 22.997], [-2.525, 3.206, 22.993], [-0.26, 2.407, 23.75], [-4.14, 5.097, 23.719], [-5.546, 8.647, 23.794], [-1.876, 5.957, 23.759]]}, "structure_relaxed_in_r2scan": {"lattice_angstrom": [[3.854, 5.45, 0.0], [-7.707, 5.45, 0.0], [3.92, 0.161, 39.753]], "species": ["Si", "Si", "Si", "Si", "Rh", "Rh", "Si", "Si", "Rh", "Rh", "Rh", "Rh", "Rh", "Rh", "Si", "Ga", "Ga", "Ga", "P", "P", "P", "P", "P", "P", "Ga", "Ga", "Ga", "Ga", "Ga", "Ga", "P", "P", "P", "Ga", "P", "Ga", "P", "Ga", "P", "Ga", "P", "Ga", "P", "Ga", "P", "Ga", "P", "Ga", "P", "Ga", "P", "Ga", "P", "Ga", "P", "Ga", "P", "Ga", "P", "Ga", "P", "Ga", "P", "Ga", "P", "Ga", "P", "Ga", "P", "Ga", "P", "Ga", "P", "Ga", "P", "P", "P", "P", "Ga", "Ga", "Ga", "Ga", "Ga", "Ga", "P", "P", "P", "P", "P", "Ga", "P", "Ga", "Ga", "Rh", "Rh", "Rh", "Rh", "Rh", "Rh", "Si", "Si", "Si", "Si", "Si", "Si", "Si", "Si", "Rh", "Rh", "Rh", "Rh", "Rh", "Rh", "Si", "Si", "Rh", "Rh", "Si", "Si", "Si", "Si", "Si", "Si", "Rh", "Rh", "Rh", "Rh", "Rh", "Rh", "Si", "Si", "Rh", "Rh", "Si", "Si", "Si", "Si", "Si", "Si", "Rh", "Rh", "Rh", "Rh", "Rh", "Rh", "Si", "Si", "Rh", "Rh"], "cartesian_positions_angstrom": [[-3.284, 4.98, -15.467], [0.596, 2.259, -15.33], [-0.385, 4.952, -15.094], [-4.346, 7.649, -15.055], [-2.021, 6.922, -14.479], [1.87, 4.26, -14.487], [1.965, 6.696, -14.368], [-2.091, 9.422, -14.351], [-3.508, 3.031, -13.656], [-7.47, 5.754, -13.585], [-4.448, 5.646, -13.534], [-0.43, 3.099, -13.28], [-0.018, 5.819, -12.916], [-3.771, 8.429, -12.927], [-2.204, 4.922, -12.874], [-5.964, 7.252, -12.147], [-1.618, 7.676, -11.938], [-1.997, 1.908, -11.788], [-4.581, 10.094, -11.722], [-4.039, 4.357, -11.609], [0.914, 4.29, -11.563], [-5.81, 6.781, -9.732], [-1.84, 6.794, -9.688], [1.926, 6.878, -9.495], [-3.82, 5.518, -9.558], [-3.884, 10.905, -9.565], [0.082, 5.415, -9.57], [-5.807, 8.123, -7.765], [-1.903, 8.165, -7.758], [-1.936, 2.812, -7.63], [-3.869, 9.473, -7.718], [-3.866, 4.125, -7.677], [0.022, 4.078, -7.655], [-3.861, 5.474, -5.758], [-1.921, 6.825, -5.797], [-7.708, 5.424, -5.798], [-5.794, 6.809, -5.795], [0.007, 5.465, -5.761], [-1.918, 1.364, -5.774], [-1.927, 8.175, -3.854], [-3.854, 4.088, -3.854], [-5.781, 8.175, -3.854], [-3.854, 9.538, -3.854], [-1.927, 2.725, -3.854], [0.0, 4.088, -3.854], [-3.854, 5.45, -1.927], [-1.927, 6.812, -1.927], [-7.708, 5.45, -1.927], [-5.781, 6.812, -1.927], [0.0, 5.45, -1.927], [-1.927, 1.362, -1.927], [-1.927, 8.175, 0.0], [-3.854, 4.088, 0.0], [-5.781, 8.175, 0.0], [-3.854, 9.538, 0.0], [-1.927, 2.725, 0.0], [0.0, 4.088, 0.0], [-3.854, 5.45, 1.927], [-1.927, 6.812, 1.927], [-7.708, 5.45, 1.927], [-5.781, 6.812, 1.927], [0.0, 5.45, 1.927], [-1.927, 1.362, 1.927], [-1.927, 8.175, 3.854], [-3.854, 4.088, 3.854], [-5.781, 8.175, 3.854], [-3.854, 9.538, 3.854], [-1.927, 2.725, 3.854], [0.0, 4.088, 3.854], [-3.843, 5.467, 5.759], [-1.918, 6.824, 5.774], [-7.727, 5.459, 5.77], [-5.788, 6.809, 5.793], [-0.01, 5.428, 5.784], [-1.944, 1.356, 5.814], [-3.812, 4.092, 7.66], [-3.885, 9.528, 7.668], [-0.024, 4.042, 7.7], [-1.922, 8.251, 7.65], [-5.783, 8.153, 7.747], [-1.944, 2.676, 7.794], [-3.788, 5.481, 9.549], [-0.111, 5.477, 9.543], [-3.896, 10.85, 9.587], [-1.923, 6.983, 9.586], [-5.781, 6.711, 9.634], [1.877, 6.722, 9.785], [-0.821, 4.374, 11.487], [-3.034, 4.366, 11.541], [-1.696, 8.35, 11.545], [-3.384, 9.978, 11.697], [-5.742, 7.054, 11.988], [1.77, 7.123, 12.172], [0.285, 3.128, 13.056], [-3.461, 5.938, 13.108], [-0.466, 5.916, 13.258], [-4.352, 8.64, 13.293], [-3.849, 3.236, 13.514], [-7.545, 5.819, 13.66], [1.685, 4.964, 13.797], [-2.168, 7.72, 13.969], [-5.268, 5.184, 14.355], [-1.358, 2.449, 14.501], [-2.19, 5.092, 14.856], [-6.107, 7.824, 14.901], [0.022, 6.883, 15.449], [-3.847, 9.594, 15.485], [0.01, 4.347, 15.579], [-3.878, 7.119, 15.598], [2.323, 5.994, 16.062], [-1.498, 8.713, 16.105], [-6.393, 5.985, 16.472], [-2.543, 3.275, 16.44], [-0.263, 2.413, 17.129], [-4.122, 5.16, 17.111], [-5.594, 8.722, 17.177], [-1.738, 5.981, 17.146], [-3.215, 7.87, 17.779], [0.623, 5.146, 17.76], [-4.225, 10.586, 18.155], [-0.374, 7.851, 18.16], [-5.791, 6.863, 18.794], [-1.94, 4.136, 18.783], [-1.938, 9.778, 18.754], [1.909, 7.05, 18.741], [0.355, 3.258, 19.45], [-3.479, 5.984, 19.443], [-4.453, 8.702, 19.792], [-0.59, 5.976, 19.79], [1.663, 5.129, 20.413], [-2.195, 7.861, 20.417], [-7.517, 5.985, 20.387], [-3.657, 3.263, 20.387], [-5.177, 5.146, 21.008], [-1.334, 2.402, 21.012], [-6.142, 7.884, 21.492], [-2.292, 5.141, 21.473], [-3.851, 9.582, 22.063], [-0.03, 6.858, 22.066], [-3.868, 7.069, 22.101], [-0.014, 4.319, 22.113], [2.298, 5.96, 22.674], [-1.562, 8.716, 22.665], [-6.375, 6.011, 23.011], [-2.535, 3.242, 23.017], [-0.264, 2.398, 23.732], [-4.125, 5.116, 23.687], [-5.548, 8.699, 23.81], [-1.825, 5.983, 23.748]]}}], "notes_on_the_results": {"notes": ["the search could add or remove atoms at the chemical potentials given, as if from a reservoir, and the interface energy includes what that gained; had the two crystals been their only source, with pure elements left over, the same cells would give 1.72 J/m², or less if those elements reacted in turn"]}, "run_times": ["structure search with the learned potential PET-MAD, 2 runs (136 to 149 atoms): 715 to 950 s each on 16 vCPUs (AMD EPYC).", "r²SCAN relaxation in our DFT code, 2 runs (136 to 149 atoms): 152 to 301 s each on 16 vCPUs (AMD EPYC).", "r²SCAN single point in our DFT code (136 atoms): 826 s on 16 vCPUs (AMD EPYC).", "r²SCAN single point in our DFT code (149 atoms): 715 s on 16 vCPUs (Intel Xeon)."]}